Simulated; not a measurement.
{"formula": "CaAl2Si6O16·5H2O", "space_group": "P2_1", "property": "elastic stiffness", "method": {"name": "r²SCAN, from the stresses under strains of about 1% with the atoms relaxed, at 0 K", "program": "dft", "known_error": "In our tests of r²SCAN on semiconductors and insulators without moments, the bulk modulus was typically 6% from the measured one (167 crystals), and the shear modulus 4%, mostly too high (57)."}, "notes": ["The constants are the independent ones, in Voigt's notation, with x along a and y in the plane of a and b.", "The first three moduli are a polycrystal's, as Hill's means of Reuss's and Voigt's bounds, and they give the sound speeds and the Debye temperature. The hydrostatic bulk modulus is a single crystal's, in the limit of zero pressure. The minimum conductivity is Cahill's estimate of what vibrations alone would carry in the same solid fully disordered, at high temperature, and isn't the crystal's.", "An elastically stable crystal can still have unstable vibrations.", "The remaining notes are on the crystal's structure and ground state.", "The gap in r²SCAN is typically 20 to 30% too narrow, by our tests."], "structure": {"cell": {"a": 7.271, "b": 17.4, "c": 7.451, "beta": 105.41}, "sites": [["Ca", "2a", 0.1952, 0.0003, 0.1492], ["Al", "2a", 0.2587, 0.8751, 0.5638], ["Al", "2a", 0.407, 0.644, 0.7568], ["H", "2a", -0.0064, 0.6409, 0.703], ["H", "2a", 0.0143, 0.5823, 0.1941], ["H", "2a", 0.0689, 0.0075, 0.7424], ["H", "2a", 0.0373, 0.85, 0.9756], ["H", "2a", 0.1979, 0.1616, 0.2472], ["H", "2a", 0.1699, 0.8355, 0.1768], ["H", "2a", 0.2144, 0.4404, 0.8687], ["H", "2a", 0.2148, 0.5282, 0.8921], ["H", "2a", 0.4239, 0.9195, 0.9349], ["H", "2a", 0.4649, 0.0054, 0.9183], ["Si", "2a", 0.1328, 0.7135, 0.4001], ["Si", "2a", 0.1715, 0.3854, 0.4071], ["Si", "2a", 0.2833, 0.2688, 0.7383], ["Si", "2a", 0.3734, 0.3006, 0.159], ["Si", "2a", 0.3973, 0.6417, 0.1864], ["Si", "2a", 0.4805, 0.5132, 0.4812], ["O", "2a", 0.0498, 0.9018, 0.6192], ["O", "2a", 0.0874, 0.0448, 0.8425], ["O", "2a", 0.0983, 0.2144, 0.6739], ["O", "2a", 0.103, 0.1214, 0.24], ["O", "2a", 0.1307, 0.4844, 0.852], ["O", "2a", 0.1499, 0.8684, 0.0667], ["O", "2a", 0.1947, 0.3345, 0.2302], ["O", "2a", 0.1941, 0.6735, 0.6016], ["O", "2a", 0.2011, 0.6609, 0.2455], ["O", "2a", 0.2132, 0.7997, 0.403], ["O", "2a", 0.2756, 0.3377, 0.5926], ["O", "2a", 0.2805, 0.4669, 0.4137], ["O", "2a", 0.2961, 0.3112, 0.9341], ["O", "2a", 0.3391, 0.9552, 0.4619], ["O", "2a", 0.3589, 0.6217, 0.9696], ["O", "2a", 0.4092, 0.2116, 0.2125], ["O", "2a", 0.4379, 0.8513, 0.7625], ["O", "2a", 0.468, 0.216, 0.7534], ["O", "2a", 0.443, 0.9675, 0.0056], ["O", "2a", 0.4938, 0.566, 0.3032], ["O", "2a", 0.495, 0.5637, 0.6651]], "relaxed_in": "r²SCAN", "starting_structure": "a measured one from the Crystallography Open Database"}, "values": {"bulk_modulus_GPa": 52.8, "shear_modulus_GPa": 32.0, "young_modulus_GPa": 79.9, "poisson_ratio": 0.25, "elastically_stable": true, "elastic_constants_GPa": {"C11": 90.8, "C12": 21.7, "C13": 25.9, "C22": 87.3, "C23": 46.9, "C33": 138, "C44": 35.5, "C55": 26.7, "C66": 31.1, "C15": -3.7, "C25": -14.9, "C35": -5.3, "C46": -4.8}, "density_g_per_cm3": 2.22, "hydrostatic_bulk_modulus_GPa": 49.5, "bulk_modulus_bounds_GPa": [49.5, 56.2], "shear_modulus_bounds_GPa": [30.6, 33.5], "universal_anisotropy_index": 0.6, "bulk_over_shear_modulus": 1.65, "young_moduli_along_x_y_z_GPa": [83.6, 63.4, 110], "linear_compressibilities_along_x_y_z_per_TPa": [8.32, 8.99, 2.88], "longitudinal_sound_speed_km_per_s": 6.55, "transverse_sound_speed_km_per_s": 3.79, "mean_sound_speed_km_per_s": 4.21, "debye_temperature_K": 558, "minimum_lattice_thermal_conductivity_W_per_m_K": 1.6}, "measured": ["Measured: density 2.21 g/cm³ (goosecreekite)."], "ground_state": {"method": "r²SCAN", "program": "dft", "energy_above_hull_meV_per_atom": 6, "magnetic_order": "none"}, "run_times": {"this_property": ["r²SCAN relaxation in a fixed cell for the elastic constants, 9 runs (80 atoms, 20 k-points): from 52 s (5 steps) to 4.1 min (7 steps) on 16 vCPUs, summing to 15 min."]}}